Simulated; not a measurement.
{"formula": "Pd2Ag6Au", "space_group": "P4_2/mnm", "property": "Mössbauer parameters", "of": {"nucleus": "197Au"}, "method": {"name": "r²SCAN", "program": "dft", "known_error": "Those of linear gold(I) were 11 to 38% too small, and those of square-planar gold(III) up to 1.9 mm/s off, most of all where the measured one is near zero."}, "notes": ["Spin–orbit coupling is left out, which can move the gradients at and beside Au. In our tests it moved some heavy elements' by next to nothing, and Bi's in Bi₂Se₃ by over half."], "structure": {"cell": {"a": 8.617, "c": 4.045}, "sites": [["Pd", "4f", 0.3341, 0.3341, 0], ["Ag", "4g", 0.3328, 0.6672, 0], ["Ag", "8i", 0.0007, 0.6678, 0], ["Au", "2a", 0, 0, 0]], "relaxed_in": "r²SCAN", "starting_structure": "a calculated one from the Alexandria database"}, "values": {"sites": {"Au": {"isomer_shift_mm_per_s": null, "quadrupole_splitting_mm_per_s": 0.77, "Vzz_1e21_V_per_m2": 7.25, "asymmetry": 0.1, "Vzz_axis": "at right angles to c"}}}, "ground_state": {"method": "r²SCAN", "program": "dft", "energy_above_hull_meV_per_atom": 5, "magnetic_order": "none"}, "notes_on_the_results": {"notes": ["The parameters are for atoms at rest. Velocities are for the γ ray of 77.3 keV. The splitting has the sign of eQVzz, for the ground level's tabulated quadrupole moment Q of +547 mb (Stone, IAEA, INDC(NDS)-0833, 2021).", "At Au the isomer shift comes out as +1.23 mm/s.", "By Löwdin's projections in the DFT code, Au's d orbitals hold 9.79 electrons, and dxy + dx²−y² − (dxz + dyz)/2 − dz² is 0.00, with z along the axis of Vzz. These counts move charge from anions to cations, so they compare only between sites with like neighbours, and to about 0.03 electron. A positive imbalance makes Vzz more positive, but uneven p orbitals, which aren't counted, often outweigh it.", "The isomer shift is against a source in Pt, from the density at the nucleus by a straight line that is fitted to the measured shifts of 12 sites. It misses those by nearly a fifth of their range, so the shift isn't given as a value."]}, "run_times": {"this_property": ["r²SCAN single point with electric field gradients (18 atoms, 648 k-points): 53 s on 4 vCPUs (Intel Xeon).", "r²SCAN single point with electric field gradients on a coarser k-mesh as a check (18 atoms, 300 k-points): 74 s on 4 vCPUs (Intel Xeon).", "r²SCAN single point (18 atoms, 300 k-points): 93 s on 4 vCPUs (Intel Xeon).", "Together these used 15 vCPU-minutes."]}}